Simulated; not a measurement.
{"formula": "Mo3Se2S4", "space_group": "P-6m2", "property": "band gap under pressure", "method": {"name": "r²SCAN+rVV10, from cells of slightly less and more volume with the shape and atoms relaxed, at 0 K", "program": "dft", "known_error": "In our tests of r²SCAN on nine mostly stiff crystals without moments, the gap's dE/d ln V was on average 1.0 eV from the measured one and its dE/dP 7 meV per GPa, though a soft crystal's error per GPa can be many times that."}, "notes": ["Its molecules, chains or layers are only weakly bound to one another, so the modulus, and any slope per GPa, is rough."], "caution": "Some of these results are doubtful; see the notes after them.", "structure": {"cell": {"a": 3.214, "c": 19.584}, "sites": [["Mo", "1a", 0, 0, 0], ["Mo", "2h", "1/3", "2/3", 0.3269], ["Se", "2h", "1/3", "2/3", 0.0863], ["S", "2g", 0, 0, 0.2481], ["S", "2g", 0, 0, 0.4057]], "relaxed_in": "r²SCAN+rVV10", "starting_structure": "a calculated one from the Alexandria database"}, "values": {"gap_slope_with_pressure_meV_per_GPa": null, "gap_slope_with_log_volume_eV": null, "least_direct_gap_slope_with_log_volume_eV": -1.58, "hydrostatic_bulk_modulus_GPa": 35.5}, "ground_state": {"method": "r²SCAN+rVV10", "program": "dft", "energy_above_hull_meV_per_atom": 20, "band_gap_eV": 0.86, "magnetic_order": "none"}, "notes_on_the_results": {"notes": ["With 2% less and more volume (steps of 0.02 in ln V), and the shape and atoms relaxed, the pressure changes by +0.82 and −0.60 GPa, which is a bulk modulus of 35.5 GPa. Each 1% of volume changes a by 0.10% and c by 0.79%.", "The r²SCAN+rVV10 gap changes by −27 meV when squeezed and by +16 meV when stretched. Those make no single slope. The squeezed side alone gives a dE/d ln V of 1.35 eV and the stretched side 0.81, and neither counts as a result.", "The least direct gap changes by +32 meV when squeezed and by −31 meV when stretched, so its dE/d ln V is −1.58 eV and its dE/dP is 44.7 meV per GPa.", "Its elastic constants didn't settle whether the structure is mechanically stable, and these results are for it with its symmetry kept.", "The remaining notes are on the crystal's structure and ground state.", "At its size, the gap in r²SCAN+rVV10 is typically 20 to 40% too narrow, by our tests, and can be under half the real one."]}, "run_times": {"this_property": ["r²SCAN+rVV10 relaxation in a fixed cell, 5 runs (9 atoms, 288 k-points): from 8 s (1 step) to 20 s (6 steps) on 16 vCPUs (AMD EPYC), summing to 69 s.", "r²SCAN+rVV10 single point with band energies, 3 runs (9 atoms, 200 k-points, bands at 32 k-points): 15 to 18 s each on 4 vCPUs (AMD EPYC), summing to 48 s.", "Together these used 22 vCPU-minutes."]}}